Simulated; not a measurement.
{"formula": "Mn3V2Si3O12", "space_group": "P-1", "property": "band gap and magnetic moments under pressure", "method": {"name": "r²SCAN+U (U = 1.7 eV on Mn and 1 eV on V), from cells of slightly less and more volume with the shape and atoms relaxed, at 0 K", "program": "dft", "known_error": "In our tests of r²SCAN on nine mostly stiff crystals without moments, the gap's dE/d ln V was on average 1.0 eV from the measured one and its dE/dP 7 meV per GPa, though a soft crystal's error per GPa can be many times that, and those tests say nothing of a magnet's slopes."}, "notes": ["The remaining notes are on the crystal's structure and ground state.", "In our tests on oxides, the gap in r²SCAN with a U missed measured ones by 0.5 eV on average, and was about as often too wide as too narrow.", "r²SCAN+U can choose the wrong magnetic order, or give one to a crystal that really has none.", "With a U, an order of the d orbitals can distort a crystal far more than it really does."], "caution": "Some of these results are doubtful; see the notes after them.", "values": {"gap_slope_with_pressure_meV_per_GPa": null, "gap_slope_with_log_volume_eV": null, "least_direct_gap_slope_with_log_volume_eV": null, "log_moment_slope_with_log_volume": 0.02, "hydrostatic_bulk_modulus_GPa": 161}, "structure": {"cell": {"a": 10.243, "b": 10.262, "c": 10.265, "alpha": 109.62, "beta": 109.26, "gamma": 109.45}, "sites": [["Mn", "2i", 0.1242, 0.374, 0.247], ["Mn", "2i", 0.1272, 0.7504, 0.3731], ["Mn", "2i", 0.2496, 0.6283, 0.8714], ["Mn", "2i", 0.2512, 0.1251, 0.3751], ["Mn", "2i", 0.3722, 0.1276, 0.7509], ["Mn", "2i", 0.3749, 0.2517, 0.1254], ["V", "1a", 0, 0, 0], ["V", "1b", 0, 0, 0.5], ["V", "1c", 0, 0.5, 0], ["V", "1d", 0.5, 0, 0], ["V", "1e", 0.5, 0.5, 0], ["V", "1f", 0.5, 0, 0.5], ["V", "1g", 0, 0.5, 0.5], ["V", "1h", 0.5, 0.5, 0.5], ["Si", "2i", 0.1254, 0.2501, 0.8752], ["Si", "2i", 0.126, 0.8753, 0.7509], ["Si", "2i", 0.2492, 0.8749, 0.1249], ["Si", "2i", 0.2497, 0.3748, 0.625], ["Si", "2i", 0.3748, 0.625, 0.2501], ["Si", "2i", 0.3749, 0.7491, 0.6246], ["O", "2i", 0.0145, 0.8941, 0.3073], ["O", "2i", 0.0147, 0.1189, 0.2078], ["O", "2i", 0.0879, 0.3946, 0.8793], ["O", "2i", 0.0887, 0.6944, 0.7119], ["O", "2i", 0.1051, 0.6924, 0.9855], ["O", "2i", 0.1059, 0.4134, 0.6205], ["O", "2i", 0.1205, 0.211, 0.0161], ["O", "2i", 0.1231, 0.9122, 0.6071], ["O", "2i", 0.1926, 0.6046, 0.4853], ["O", "2i", 0.1944, 0.5902, 0.2113], ["O", "2i", 0.2074, 0.0149, 0.1188], ["O", "2i", 0.2073, 0.1925, 0.5866], ["O", "2i", 0.2891, 0.9127, 0.3057], ["O", "2i", 0.2925, 0.38, 0.4856], ["O", "2i", 0.3057, 0.2882, 0.9098], ["O", "2i", 0.3082, 0.015, 0.8964], ["O", "2i", 0.3795, 0.4843, 0.2897], ["O", "2i", 0.38, 0.8932, 0.5865], ["O", "2i", 0.3939, 0.5135, 0.8073], ["O", "2i", 0.3937, 0.8794, 0.0869], ["O", "2i", 0.4112, 0.7883, 0.805], ["O", "2i", 0.4133, 0.6211, 0.1061], ["O", "2i", 0.4845, 0.1924, 0.6053], ["O", "2i", 0.4845, 0.2921, 0.3809]], "relaxed_in": "r²SCAN+U (U = 1.7 eV on Mn and 1 eV on V)", "starting_structure": "a calculated one from the Materials Project"}, "ground_state": {"method": "r²SCAN+U", "program": "dft", "energy_above_hull_meV_per_atom": 14, "band_gap_eV": 1.35, "magnetic_order": "ferromagnetic", "kind_of_order_is_decided_in_this_method": false}, "notes_on_the_results": {"notes": ["With 2% less and more volume (steps of 0.02 in ln V), and the shape and atoms relaxed, in the same magnetic order, the pressure changes by +3.41 and −3.04 GPa, which is a bulk modulus of 161 GPa. Each 1% of volume changes a by 0.34%, b by 0.33% and c by 0.32%, and the angles too.", "The r²SCAN+U gap changes by −17 meV when squeezed and by +68 meV when stretched. Those make no single slope. The squeezed side alone gives a dE/d ln V of 0.84 eV and the stretched side 3.41, and neither counts as a result.", "The least direct gap changes by −17 meV when squeezed and by +68 meV when stretched. Those make no single slope. The squeezed side alone gives a dE/d ln V of 0.84 eV and the stretched side 3.41, and neither counts as a result.", "The integral of the spin density's size, which is 0.95 μB per atom, changes by −0.03% when squeezed and by +0.04% when stretched, so d ln m/d ln V is 0.02. The net moment doesn't change.", "The remaining notes are on the crystal's structure and ground state.", "The crystal's structure is within 0.1 Å of space group Ia-3d.", "The crystal's relaxation began in space group Ia-3d with 80 atoms in the primitive cell, and didn't keep that symmetry.", "The magnetic order is undecided, since the lowest states are too close to rank with confidence."]}, "run_times": {"this_property": ["r²SCAN+U relaxation in a fixed cell, 11 runs (80 atoms, 4×4×4 k-mesh, spin-polarised): from 6.0 min (1 step) to 60 min (12 steps) on 16 vCPUs, summing to 5.3 h.", "r²SCAN+U single point with band energies, 3 runs (80 atoms, 4×4×4 k-mesh, bands at 71 k-points, spin-polarised): 3.1 to 6.3 min each on 16 vCPUs, summing to 14 min.", "Together these used 88 vCPU-hours."]}}